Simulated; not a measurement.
{"formula": "Ti2.25Zr0.75Si", "space_group": "P4_2/n", "property": "random alloy", "of": {"alloy": "(Ti1-xZrx)3Si", "x": 0.25}, "method": {"name": "r²SCAN on a special quasirandom cell of 64 atoms, at 0 K and without the entropy of mixing", "program": "The DFT code, and icet 4.0 for the arrangement", "known_error": "We have no test on such alloys, and in our tests on eight alloys of two metals, the mixing energy missed the measured or fitted one by 17 meV per atom on average, and by 48 in Cu–Au."}, "notes": ["In our tests on metals, r²SCAN made strong magnets' moments 14% too large on average, and gave moments to many that have no magnetic order, which can also shift a mixing energy.", "Zr is spread evenly over 3 kinds of site, though real atoms may prefer one.", "The formation energy is relative to ω-Ti (lower in r²SCAN than its usual form), ω-Zr (lower in r²SCAN than its usual form) and diamond Si."], "structure": {"origin_choice": 2, "cell": {"a": 10.382, "c": 5.194}, "sites": [[{"Ti": 0.75, "Zr": 0.25}, "8g", 0.0334, 0.5703, 0.2437], [{"Ti": 0.75, "Zr": 0.25}, "8g", 0.1081, 0.2209, 0.0292], [{"Ti": 0.75, "Zr": 0.25}, "8g", 0.1411, 0.6672, 0.7163], ["Si", "8g", 0.0456, 0.2069, 0.5371]], "relaxed_in": "r²SCAN", "starting_structure": "one between the relaxed Ti3Si and Zr3Si, both begun in the structure of Ti3Si, which is a calculated one from the Materials Project"}, "values": {"mixing_energy_meV_per_atom": 36.2, "interaction_parameter_eV_per_shared_site": 0.257, "formation_energy_eV_per_atom": -0.508, "net_spin_moment_μB_per_atom": null, "mean_sizes_of_spin_moments_in_atomic_spheres_μB": {"Ti": 0.39, "Zr": 0.1}, "density_g_per_cm3": 4.85, "volume_Å3_per_atom": 17.49, "volume_above_vegards_law_percent": 0.6}, "ground_state": {"method": "r²SCAN", "program": "dft", "energy_above_hull_meV_per_atom": 99}, "notes_on_the_results": {"notes": ["Among measured and predicted phases the hull is of ZrTiSi (P-62m), Ti and Ti2Si (I4/mcm), and lies 63 meV per atom below the end members in this structure, from which the mixing energy is taken.", "The mixing energy takes the end members on the cell's own k-points, and would be 36.2 meV per atom with them on their usual meshes. In our tests on small cells of metals, the k-points left errors of up to 4 meV per atom in the mixing energy.", "The cell's spins were started in the antiferromagnetic order that was found for Ti3Si. No other start was tried, so a lower state may exist, and a real alloy's spins may be disordered. The mixing energy is taken from each end member's own lowest state, which for Zr3Si has no moments.", "The cell's net moment of 0.02 μB per atom doesn't count as a value, since it depends on how this one arrangement shares the atoms between the two directions of spin.", "The structure is the supercell's average, in Ti3Si's symmetry, and the atoms lie up to 0.23 Å from its sites. A learned potential took the relaxation's first steps, and DFT finished it."]}, "run_times": {"this_property": ["The learned potential PET-MAD, first guess at the structure, which DFT may not use, 2 runs (32 atoms): 13 to 18 s each on 4 vCPUs (AMD EPYC).", "r²SCAN single point, 29 runs (32 atoms): from 26 s (72 k-points, light settings) to 9.3 min (72 k-points, spin-polarised, light settings) on 4 vCPUs, summing to 1.9 h.", "r²SCAN single point, 8 runs: from 6 s (32 atoms, 64 k-points, light settings) to 2.0 min (32 atoms, 72 k-points, spin-polarised, light settings) on 16 vCPUs, summing to 5.4 min.", "r²SCAN single point, 4 runs (spin-polarised): from 4 s (64 atoms, 32 k-points, light settings) to 5 s (32 atoms, 180 k-points) on one H100 GPU, summing to 17 s.", "r²SCAN relaxation (32 atoms, 72 k-points, 5 steps): 21 s on 16 vCPUs (Intel Xeon).", "r²SCAN relaxation, 3 runs (32 atoms, 72 k-points, spin-polarised, 6 steps): 6 s each on one H100 GPU, summing to 18 s.", "r²SCAN single point, 26 runs (32 atoms, 72 k-points, spin-polarised, light settings): 2.6 to 70 min each on 4 vCPUs, summing to 11 h.", "r²SCAN single point, 4 runs (32 atoms, 72 k-points, spin-polarised, light settings): 54 s to 13 min each on 16 vCPUs, summing to 27 min.", "r²SCAN single point, 9 runs (32 atoms, 72 k-points, spin-polarised, light settings): 5.4 to 6.4 min each on 32 vCPUs (AMD EPYC), summing to 54 min.", "r²SCAN single point, 8 runs (32 atoms, 72 k-points, spin-polarised, light settings): 13 s to 2.9 min each on one H100 GPU, summing to 15 min.", "r²SCAN single point, with its SCF unconverged, 12 runs (32 atoms, 72 k-points, spin-polarised, light settings): 28 min to 1.9 h each on 4 vCPUs, summing to 14 h.", "r²SCAN single point, with its SCF unconverged (32 atoms, 72 k-points, spin-polarised, light settings): 8.2 min on 16 vCPUs (AMD EPYC).", "r²SCAN single point with band energies (32 atoms, 180 k-points, bands at 83 k-points, spin-polarised): 2.4 min on 16 vCPUs (AMD EPYC).", "r²SCAN single point (32 atoms, 12 k-points, spin-polarised): 2.2 min on 4 vCPUs (Intel Xeon).", "r²SCAN single point, 27 runs: from 11 s (32 atoms, 72 k-points, light settings) to 22 min (64 atoms, 120 k-points, spin-polarised) on 16 vCPUs (Intel Xeon), summing to 54 min.", "r²SCAN relaxation, 2 runs: 28 s (32 atoms, 72 k-points, 6 steps) and 19 min (64 atoms, 36 k-points, spin-polarised, 5 steps) on 16 vCPUs (Intel Xeon).", "r²SCAN single point with band energies (32 atoms, 72 k-points, bands at 71 k-points): 42 s on 16 vCPUs (Intel Xeon).", "The learned potential PET-OMat, relaxations of the shaken end members, with the choice of their supercell (64 atoms): 20 s on 4 vCPUs (AMD EPYC).", "icet and the learned potential PET-OMat, search for a special quasirandom structure, and its relaxation to start DFT from (64 atoms): 45 s on 4 vCPUs (AMD EPYC).", "Together these used 169 vCPU-hours and 15 min of an H100.", "Its runs, timed or not, include those on its pure end members."]}}